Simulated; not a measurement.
{"formula": "CuMg2(PO4)2", "space_group": "P-1", "property": "relaxed structure and formation energy", "method": {"name": "r²SCAN+U (U = 3 eV on Cu)", "program": "dft", "known_error": "On oxides, oxysalts and halides of mono- and divalent Cu in our tests, each left out of the fit of its elements' energies, it missed measured formation enthalpies by 0.02 eV per atom on average. Its competing phases and elements may have used one too. Put on one zero, their energies agreed within 0.13 meV per atom in nine of ten, but about one magnetic run in fifty ended in another state."}, "notes": ["A learned potential took the relaxation's first steps, and DFT finished it. No distortion of lower symmetry was looked for, except any that an order of spins or orbitals brings, so the crystal may be unstable against one.", "The hull is built from a list of measured and predicted phases of these elements, in the same method. Most of those were relaxed by a learned potential and then loosely by DFT, which in a few left the potential's cell as it was.", "The energies of the metals with a U, and of O₂, F₂ and Cl₂, each have a shift that is fitted to measured formation enthalpies.", "A label such as O1 counts that element's sites, in the structure's order.", "The formation energy is relative to Cu's fitted energy, hcp Mg, black P (measured enthalpies usually start from red P or else from white P, which lies higher) and O₂'s fitted energy.", "Our list of phases has no other structure of this formula, so none was compared.", "In our tests on ten oxides and oxychlorides of divalent Cu, the gap in r²SCAN with a U missed measured ones by 0.4 eV on average, and was from 1.0 too narrow to 0.4 too wide.", "r²SCAN+U can choose the wrong magnetic order, or give one to a crystal that really has none."], "caution": "Some of these results are doubtful; see the notes after them.", "values": {"formation_energy_eV_per_atom": -2.563, "energy_above_hull_meV_per_atom": 0, "band_gap_eV": 2.48, "gap_is_direct": false, "least_direct_gap_eV": 2.64, "density_g_per_cm3": 3.5, "volume_Å3_per_atom": 11.03, "magnetic_order": "ferromagnetic", "kind_of_order_is_decided_in_this_method": false, "net_moment_μB_per_formula_unit": 1.0, "dimensions_of_bonding": 3, "is_polar": false, "nearest_neighbours_Å": {"P–O": 1.51, "Cu–O": 1.92, "Mg–O": 1.99}, "neighbours": {"Cu": "4 O (2 at 1.92 and 2 at 2.00 Å) [CuO₄ square]", "Mg": "5 O at 1.99 to 2.07 Å [distorted MgO₅ trigonal bipyramid]", "P": "4 O (1 at 1.51, 1 at 1.54 and 2 at 1.56 Å)", "O1": "1 P at 1.51 Å and 1 Mg at 1.99 Å", "O2 and O3": "1 P at 1.56 Å, 1 Cu at 1.92 to 2.00 Å and 1 Mg at 2.06 to 2.07 Å", "O4": "1 P at 1.54 Å and 2 Mg at 2.04 Å"}, "shortest_distances_of_other_pairs_Å": {"Mg–Mg": 3.1, "Cu–Mg": 3.27}, "lowest_mixture_of_other_formulas": [{"formula": "Mg3(PO4)2", "space_group": "P2_1/c", "share_of_atoms": 0.5, "formation_energy_eV_per_atom": -2.946, "structure_is_from": "the Materials Project"}, {"formula": "Cu2Mg(PO4)2", "space_group": "P1", "share_of_atoms": 0.5, "formation_energy_eV_per_atom": -2.163, "structure_is_from": "the Materials Project"}], "energy_above_that_mixture_meV_per_atom": -8}, "structure": {"cell": {"a": 4.84, "b": 5.245, "c": 6.419, "alpha": 71.41, "beta": 86.88, "gamma": 68.52}, "sites": [["Cu", "1a", 0, 0, 0], ["Mg", "2i", 0.2851, 0.2458, 0.3084], ["P", "2i", 0.3603, 0.3544, 0.7748], ["O", "2i", 0.149, 0.6616, 0.6629], ["O", "2i", 0.2381, 0.2236, -0.0039], ["O", "2i", 0.3313, 0.6399, 0.1731], ["O", "2i", 0.3982, 0.1591, 0.6317]], "relaxed_in": "r²SCAN+U (U = 3 eV on Cu)", "before_relaxation": {"source": "a calculated one from the Open Quantum Materials Database", "space_group": "P-1", "cell": {"a": 4.784, "b": 5.244, "c": 6.401, "alpha": 71.36, "beta": 86.34, "gamma": 68.88}, "sites": [["Cu", "1a", 0, 0, 0], ["Mg", "2i", 0.2844, 0.245, 0.311], ["P", "2i", 0.3606, 0.3526, 0.774], ["O", "2i", 0.1524, 0.6609, 0.6578], ["O", "2i", 0.237, 0.2254, 0.0004], ["O", "2i", 0.326, 0.6392, 0.1772], ["O", "2i", 0.3933, 0.1526, 0.634]]}}, "notes_on_the_results": {"notes": ["Another state ties with parallel spins, which are shown by convention.", "The magnetic order is undecided, since the lowest states are too close to rank with confidence.", "The gap depends on the order: in r²SCAN+U and on the same k-points, another state, with opposed spins and no net moment, has a gap that is 0.08 eV wider.", "Occupations of the d shells' natural orbitals, out of 1 for each spin, with U = 3 eV on Cu: Cu, majority 1.00 × 3, 0.99, 0.98 and minority 1.00 × 3, 0.98, 0.31.", "The electrons with a U may settle in several states, and this is the lowest that a search found in this cell.", "The band gap runs from the top of the valence bands at a point near k = (0.42, −0.06, 0.37) in the majority spin to the bottom of the conduction bands at a point near k = (0.28, 0.52, 0.69) in the other. The least direct gap within one spin lies at the zone-boundary point k = (0.5, 0.5, 0). Here k is in the reciprocal axes of the conventional cell."]}, "run_times": {"relaxation_and_ground_state": ["The learned potential PET-MAD, first guess at the structure, which DFT may not use (13 atoms): 12 s on 4 vCPUs (Intel Xeon).", "r²SCAN+U single point, 10 runs (13 atoms): from 10 s (75 k-points, light settings) to 16 s (80 k-points, spin-polarised, light settings) on 4 vCPUs (AMD EPYC), summing to 2.1 min.", "r²SCAN+U single point, 10 runs (spin-polarised): from 8 s (26 atoms, 36 k-points, light settings) to 29 s (13 atoms, 320 k-points) on 16 vCPUs (AMD EPYC), summing to 2.4 min.", "r²SCAN+U search for the lowest filling of the orbitals, 2 runs (13 atoms, 18 k-points, spin-polarised, light settings): 9 to 10 s each on 4 vCPUs (AMD EPYC).", "r²SCAN+U relaxation (13 atoms, 75 k-points, spin-polarised, 6 steps): 13 s on 16 vCPUs (AMD EPYC).", "r²SCAN+U single point with band energies, 3 runs (13 atoms, 320 k-points, spin-polarised): from 17 s (bands at 59 k-points) to 29 s (bands at 228 k-points) on 16 vCPUs (AMD EPYC), summing to 65 s.", "Together these used 69 vCPU-minutes."]}}